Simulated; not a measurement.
{"formula": "C30H28Cu2N6O12", "space_group": "P-1", "property": "orbital make-up of the electronic states", "method": {"name": "r²SCAN+rVV10, with Löwdin's projections of the states", "program": "our DFT code", "known_error": "In our tests on 61 crystals, our DFT code and VASP agreed within 0.05 eV on a centre and 1 point on a share nine times in ten, but another choice of orbitals often changes a share by 10 to 60% of itself, and typically moves a centre by 0.1 eV, or by 0.3 for an early metal's d and 0.7 for a metal's p."}, "notes": ["Our DFT code projects the states on free atoms' orbitals, made orthogonal by Löwdin's method, and our own script averages over energy, so counts and shares are approximate.", "A shell's centre is the mean energy of the middle 80% of its filled states, over all its element's atoms, and its marks are the means around their 10% and 90% points. Its count includes its share of the bonds, so a formally empty shell has one too.", "Energies are from the valence-band top, and states are counted down to −12 eV. A shell may have gaps between its marks, so its centre is a mean and needn't be a level. Weight in a distant band can pull a mark far out, and the centre too.", "The shares of the highest filled and the lowest empty state are means over any states that are degenerate with them. Those within 0.3 eV can differ, since a flatter band nearby can outweigh that state.", "The rest of the states lies in shells that aren't named, such as most elements' outer s, or in no orbital, as between the atoms. Most metals' empty p shells aren't projected on, so their neighbours' counts and shares take in part of that weight.", "The remaining notes are on the crystal's structure and ground state.", "r²SCAN binds monovalent Cu in oxides too weakly against divalent Cu and the metal, by about 0.1 eV for each Cu atom in our test against measurement. So it makes Cu₂O unstable against CuO and Cu, though the real one is stable.", "Without a U, the gap in r²SCAN+rVV10 of a compound with moments on an open d shell can be several times too narrow.", "r²SCAN+rVV10 can choose the wrong magnetic order, or give one to a crystal that really has none."], "caution": "Some of these results are doubtful; see the notes after them.", "values": {"filled_shells": {"N 2p": {"electrons_per_atom": 3.7, "centre_eV": -5.84, "lower_mark_eV": -9.9, "upper_mark_eV": -1.5}, "H 1s": {"electrons_per_atom": 0.6, "centre_eV": -6.69, "lower_mark_eV": -10.4, "upper_mark_eV": -3.7}, "Cu 3d": {"electrons_per_atom": 9.3, "centre_eV": -1.96, "lower_mark_eV": -4.4, "upper_mark_eV": -0.6}, "C 2p": {"electrons_per_atom": 2.6, "centre_eV": -5.61, "lower_mark_eV": -10.1, "upper_mark_eV": -1.7}, "O 2p": {"electrons_per_atom": 4.8, "centre_eV": -3.86, "lower_mark_eV": -7.8, "upper_mark_eV": -1.2}}, "shares_within_0.3_eV_of_the_valence_band_top_percent": {"Cu 3d": 42, "O 2p": 24, "C 2p": 16, "N 2p": 13, "H 1s": 1, "the rest": 5}, "shares_within_0.3_eV_of_the_conduction_band_bottom_percent": {"Cu 3d": 57, "O 2p": 14, "N 2p": 13, "C 2p": 8, "H 1s": 1, "the rest": 6}, "shares_of_the_highest_filled_state_percent": {"C 2p": 27, "N 2p": 23, "Cu 3d": 23, "O 2p": 21, "H 1s": 1, "the rest": 6}, "shares_of_the_lowest_empty_state_percent": {"Cu 3d": 58, "O 2p": 14, "N 2p": 13, "C 2p": 8, "H 1s": 1, "the rest": 7}}, "structure": {"cell": {"a": 6.765, "b": 10.005, "c": 10.983, "alpha": 104.44, "beta": 100.07, "gamma": 98.7}, "sites": [["N", "2i", 0.1326, 0.2196, 0.4625], ["N", "2i", 0.1759, 0.336, 0.8444], ["N", "2i", 0.2602, 0.9018, 0.0218], ["H", "2i", -0.0009, 0.138, 0.8142], ["H", "2i", 0.0274, 0.127, 0.4361], ["H", "2i", 0.1149, 0.5942, 0.3642], ["H", "2i", 0.0634, 0.2932, 0.4306], ["H", "2i", 0.1481, 0.406, 0.2019], ["H", "2i", 0.199, 0.8444, 0.7136], ["H", "2i", 0.2594, 0.7196, 0.3369], ["H", "2i", 0.2635, 0.9793, 0.3953], ["H", "2i", 0.3025, 0.8675, 0.1002], ["H", "2i", 0.3385, 0.5937, 0.1236], ["H", "2i", 0.3429, 0.538, 0.8896], ["H", "2i", 0.3235, 0.0397, 0.9169], ["H", "2i", 0.3908, 0.4186, 0.4152], ["H", "2i", 0.4141, 0.1126, 0.0858], ["Cu", "2i", 0.1825, 0.2823, 0.6582], ["C", "2i", 0.0521, 0.2622, 0.0122], ["C", "2i", 0.068, 0.2387, 0.8849], ["C", "2i", 0.0698, 0.8493, 0.9473], ["C", "2i", 0.1557, 0.3892, 0.1017], ["C", "2i", 0.2447, 0.5737, 0.6556], ["C", "2i", 0.2593, 0.4918, 0.0582], ["C", "2i", 0.2637, 0.4617, 0.9284], ["C", "2i", 0.3081, 0.2011, 0.4111], ["C", "2i", 0.3354, 0.8311, 0.677], ["C", "2i", 0.36, 0.0693, 0.3821], ["C", "2i", 0.3887, 0.6998, 0.6492], ["C", "2i", 0.4019, 0.0864, 0.6859], ["C", "2i", 0.3961, 0.0184, 0.005], ["C", "2i", 0.4318, 0.3161, 0.3934], ["C", "2i", 0.461, 0.9461, 0.6614], ["O", "2i", -0.0011, 0.8865, 0.8531], ["O", "2i", 0.0596, 0.5778, 0.6521], ["O", "2i", 0.152, 0.6965, 0.3813], ["O", "2i", 0.2099, 0.0855, 0.6549], ["O", "2i", 0.3252, 0.4679, 0.6627], ["O", "2i", 0.4616, 0.8037, 0.2674]], "relaxed_in": "r²SCAN+rVV10", "starting_structure": "a measured one from the Crystallography Open Database"}, "ground_state": {"method": "r²SCAN+rVV10", "program": "our DFT code", "energy_above_hull_meV_per_atom": 185, "magnetic_order": "antiferromagnetic"}, "notes_on_the_results": {"notes": ["What a shell has below the lowest energy that is counted, as in the 2s bands of N, O and F, is left out, so its count can be short. That limit may run through a band here, so the marks and centres of H 1s and C 2p may depend on it."]}, "run_times": {"this_property": ["Our DFT code, r²SCAN+rVV10 single point with density of states (78 atoms, 36 k-points, 324-point k-mesh for the density of states, spin-polarised): 17 min on 16 vCPUs (AMD EPYC)."]}}